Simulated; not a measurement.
{"film": "Rh", "face": "Rh(111)", "precursor": "RhCp(CO)2", "co_reactants": ["O3", "H2"], "abbreviations": {"CpH": "cyclopentadiene, C5H6", "Cp": "cyclopentadienyl, C5H5"}, "about": "A calculated cycle of thermal atomic layer deposition (ALD), in growth on one face of the film itself, so it says nothing of nucleation on another material. Its values are calculated, and use a measurement only where they say so. The precursor and the process may never have been tried, and volatility wasn't calculated. * marks an adsorbed species, (g) a gas and (s) a solid. Formulas show which atoms are joined, and no multiple bonds.", "caveat": "In rev-vdW-DF2's tests of this slab with Cl, CO and an adatom, a finer k-mesh than the energies' moved an energy of adsorption by up to 0.01 eV (0.6%), a wider cell (where the site was the same) by 0.04 eV (2.1%), and more held layers by 0.06 eV (3.0%), where the percentages are of those energies' mean size. The clean slab has no moment in rev-vdW-DF2, but r²SCAN+rVV10 has a magnetic state that is 3 meV an atom lower, which isn't used.", "series": ["Thermal ALD on Rh(111) with O3 and then H2, in which the metal's precursor changes", "Thermal ALD on Rh(111) from RhCp(CO)2, in which the co-reactant changes", "Thermal ALD from RhCp(CO)2 and O3 and then H2, in which the film or its face changes"], "conditions": "RhCp(CO)2 at 10 Pa for 2 s, then O3 at 100 Pa for 10 s, then H2 at 100 Pa for 10 s, each followed by 5 s in vacuum.", "method": {"slab": "The slab was cut from the crystal at rev-vdW-DF2's lattice (a = 3.811 Å), and is 6.6 Å thick, with its lowest 50% of atoms held.", "dft": "Plane-wave PAW DFT in our DFT code. Each adsorbed fragment and each step was calculated alone on a slab about 11 to 14 Å wide. Learned potentials proposed poses and paths, and rev-vdW-DF2 gave the structures and the adsorbates' harmonic vibrations. r²SCAN+rVV10, optB88-vdW and RPBE are single points on those. optB88-vdW is close kin to rev-vdW-DF2, so their agreement shows little. RPBE has no dispersion, and can leave a molecule unbound on those structures, which acts as a false barrier to its landing, so its kinetics means little for bulky precursors.", "network": "The steps were listed by rule: the loss of each ligand, the scissions of small fragments, chosen transfers of H and of ligands, and the ways to volatile products. A step outside that list may be faster. A metal complex or silane that any of our cycles doses is taken only in the pose in which it lands, even where a step makes it on the face. Some have a form that is lower by 0.2 to about 2 eV, so such a step can be far too slow. A larger ligand breaks down only by the one or two routes that a rough search with the learned potential PET-MAD found easiest, and takes H in one order. That choice matters: for one Ru precursor, adding other cycles' carbon fragments cut the growth 7 to 600 times, and the precursor's own deposition thousands of times.", "rates": "Harmonic transition-state theory, on the adsorbates' own modes less a saddle's lowest, with those under 50 cm⁻¹ raised to that, and ideal gases with their full entropy. There's no tunnelling, and equivalent paths count once. Diffusion and a molecule's landing in its adsorbed state are assumed to have no barrier. An atom joins or leaves a solid, with no barrier, as a bare adatom. On a flat face a lone one usually lies well above the solid, so the last ligand may leave more easily at a real step or island. A metal atom can also do so with one of the face's O, as at a kink, and in a further run with one halogen. Either can give etching, which may or may not be real. Where DFT's layers of a compound film's own elements, or of Al or Zn, gather into islands, atoms also pass straight between those and the solids, which can speed etching as well as growth, though a step's values are a lone adatom's. Other atoms first have to leave theirs.", "simulation": "Our own mean-field rate equations, with 15 sites a nm² and nothing fitted to measurements, ran from the clean face for up to 100 cycles. Residues can go on building up for thousands, so even a growth that isn't marked as still changing may later fall, or stop. By-products never return, one with a metal, Si or B but no C or H leaves no faster than its vapour pressure in that functional allows (where it isn't also a reactant, and the calculated solids and 100 Pa of O2 can make it up; RPBE's is often many powers of ten above the others', and can give false etching), and the face keeps its structure. In a cycle, residues stay on top and block the face, and a solid that their chemical potentials favour is only noted. The precursor was also run by itself, on the steps that all its cycles on this face share, and once more with its metal's carbides, nitrides, oxides and phosphides free to grow and one atomic layer of the film within reach. Any carbon of its own can also become graphite, with no barrier, in a third such run, and in no other. In those three its own O, and its N except on a nitride, are crowded as its other fragments are. No other solid has a surface of its own, so the model can miss the growth of an oxide that ends a real window. The cycles ended sooner only where they repeated exactly, or were very slow to integrate. Any others are marked as still changing if their deposit varied by over 5% plus 0.005 atoms a nm² in the last 30, unless they swing. A swing's mean can depend on the time steps. Bare foreign adatoms that are under 1e-20 a site name no solid, unless the face also holds islands of them, or bare carbon chains.", "crowding": "A fragment's binding weakens as in DFT's layers of it, or of one with the same two or more atoms other than H, and steeply beyond the densest, which a small cell can make too sharp for a large ligand. Any other, and NH3, is raised by the layer's spreading pressure times its van der Waals footprint, and if it's volatile by at most its binding. Any attraction in DFT's layers is left out, unless single atoms gather into islands. A gas with a calculated vapour pressure counts as volatile above 1e-4 Pa, a sharp switch that can itself start or stop the growth. Only this cycle's own layers lend their curves, so another cycle on this face may crowd the same fragment differently. A molecule that may lie on top of the layer takes almost no room, so one that evaporates slowly can pile up past a layer. A metal complex's saddle is raised as its reactants are, and any other by the mean of its two sides. There are no hydrogen bonds between unlike species, so NH3 and H2O are hindered too much. In 5678 of our rev-vdW-DF2 calculations of a fragment or a saddle in a layer of another, made after this rule was chosen, the mean rise was 0.52 eV, and 0.80 eV by this rule, whose mean error was 0.50 eV (77% of the rises' mean size). 40% of those layers were of O, CO, Cl or F, and 75% on pure metals. A full layer can jam, since a step's products need their whole size in it, which can give a false lack of growth. Growth can be very sensitive to those sizes: making one residue 7% smaller cut one cycle's a hundredfold, and giving fragments that differ only in H their own sizes, in place of one, moved some onsets by over 200 K, in several functionals alike. The model also assumes that H crowds only H, that bare metal atoms crowd only each other, that a co-reactant's own O, N, halogen, Si, B, Al or Zn species crowd only each other (but for O beside a halide or oxide precursor), and that all the rest crowd each other. In DFT's layers those groups do crowd each other. The assumption stands in for a real layer's defects and for reactions on top of it, so the groups' amounts can add up to more than a real face holds. One further run has a single group. Where a layer was calculated in two cells, and its lone fragment binds more strongly in the wider one than in the narrower, that gain counts as part of the crowding here, also for the fragments that take its curve, and so isn't in the printed steps."}, "checks_against_measurements": ["This model missed our pass mark against published processes (70% of each outcome right, and temperatures within 50 K, better than guessing their median and 75% in order). So did an earlier version, whose cases guided its changes. It ran at its own doses, on flat faces, and is fitted to no case, but wasn't built blind to any. Growth counted, self-limited or not, at any temperature that the paper tried, unless one foreign solid stayed favoured. The figures are rev-vdW-DF2's. Its new cases are too few for a pass. Of 6 processes that grew the metal, it grew it in 3, but all of those are just old cases with one more dose. In 6 that grew an oxide or a nitride, it grew no metal, but nothing else either. For 7 precursors, its temperatures of decomposition were a mean 219 K from the published ones (42% of the absolute temperature; +162 K with its sign), or 120 K (23%; +40 K) if their carbon can become graphite, against 85 K for guessing their median. Many of the published ones are only upper bounds, and one is disputed. On the old cases, which are no test of the changes, it grew the metal in 19 of the 24 that did (RPBE in 4, and rev-vdW-DF2 in 2 if every adsorbate crowds every other), and wrongly in 3 of the 11 that didn't. It was off by 78 K (16%; +58 K) in 18 lowest reported temperatures of growth, against 47 K for guessing, and by 267 K (50%; +255 K) in 8 of decomposition, or 126 K (24%; +37 K) with graphite, against 86 K. Temperatures outside 50 to 650 °C count as those ends, and without graphite 9 of the 15 precursors didn't decompose below 650 °C. Most of the processes that grew the metal burn the ligands of Ru, Rh or Ir, and none confirms the model's growth from a chloride, or of a silicide or an aluminide.", "Against the tabulated enthalpies of 26 whole reactions of 12 precursors (halides, carbonyls and RuO₄), for each molecule of precursor, the mean absolute error was 1.57 eV (47% of the mean size) in rev-vdW-DF2, 1.59 (47%) in r²SCAN+rVV10, 1.94 (57%) in optB88-vdW and 1.76 (52%) in RPBE. Every one was too far uphill in every method, so the methods' spread doesn't show this error. VASP repeated three of them in all but RPBE, and was a further 0.05 to 0.36 eV uphill (2% to 13% of the error). In rev-vdW-DF2, 93 differences between them of over 0.3 eV (5.1 on average) were 15% off, and 95% had the right sign. So rev-vdW-DF2 missed our pass mark (0.5 eV and 15%). For 3 that burn two precursors' ligands, the mean absolute error was 5.53 eV (8.9% of the mean size) in rev-vdW-DF2, 4.46 (7.1%) in r²SCAN+rVV10, 5.67 (9.1%) in optB88-vdW and 4.88 (7.8%) in RPBE. So rev-vdW-DF2 missed our pass mark (the same).", "Against 15 barriers of small molecules on Ru, Rh, Ir and NiAl, derived from measurements (three are those of functionals that match molecular beams, one of them RPBE), the mean absolute error was 0.41 eV (46% of the mean size) in rev-vdW-DF2, 0.50 (55%) in r²SCAN+rVV10, 0.35 (39%) in optB88-vdW and 0.16 (18%) in RPBE. On average rev-vdW-DF2 put the 7 from the gas 0.56 eV (77%) too low, the 5 splittings on the surface 0.29 eV (31%) too low and the 3 recombinations 0.28 eV (22%) too high. In rev-vdW-DF2, 29 differences between them of over 0.2 eV (0.87 on average) were 58% off, and 86% had the right sign. So rev-vdW-DF2 missed our pass mark (0.2 eV and 25%, with differences under 50% off and 85% right in sign). RPBE met it. Trends between faces are barely tested. No measured case had a halogen, a precursor or a large ligand, or was on Mo or a silicide.", "Against 9 binding energies of H, O and small molecules on Ru, Rh and Ir, derived from measurements, the mean absolute error was 0.33 eV (29% of the mean size) in rev-vdW-DF2, 0.49 (43%) in r²SCAN+rVV10, 0.33 (29%) in optB88-vdW and 0.29 (25%) in RPBE. In rev-vdW-DF2, all of them were too strong. RPBE's error is mostly that of NH₃ and two alkanes, which it binds too weakly or not at all. In rev-vdW-DF2, 7 differences between them of over 0.2 eV (0.61 on average) were 25% off, and 100% had the right sign. So rev-vdW-DF2 missed our pass mark (0.2 eV and 25%, with differences under 50% off and 85% right in sign). Trends between faces are barely tested. No measured case had a halogen, a precursor or a large ligand, or was on Mo or a compound."], "this_network": {"fragments": 80, "steps": {"with a saddle": 139, "with an estimated top": 4, "dropped, since a fragment of theirs falls apart by itself": 1, "left out for want of a value": 1}, "layers": 12, "left_out": ["CH2* + O* → CH* + OH*"]}, "how_steps_are_given": "Each functional's list is the reaction energy and the barrier (electronic, in eV), and log10 of the rate constant per second at 200, 300 and 400 °C. All are for the bare face, and count from reactants that lie apart, so crowding changes them. A rate is the constant times each reactant's coverage, and a landing's is for one site at its dose's pressure. The bonds and the prefactor are rev-vdW-DF2's, and the prefactor goes with the electronic barrier at 300 °C. The lists of fastest steps rank only scissions, chosen transfers and desorption, and not additions or most other reverse steps, which may be faster.", "cycle": {"simulation": "rev-vdW-DF2's at 250 °C", "outcome": "self-limited growth", "its last cycle's balance for each Rh atom, to two figures, without traces but with side reactions, which an endless supply of gas can make huge": "RhCp(CO)2(g) + 1.7e+06 O3(g) + 1.4 H2(g) → Rh(s) + 0.59 CpH(g) + 2 CO2(g) + 2 CO(g) + 2.5e+06 O2(g) + 2.1 H2O(g)", "route": "One closed route along that cycle's net flows, for one unit of Rh. Others run beside it, so its net reaction needn't be the balance. On balance this route takes up no H2.", "net": {"reaction": "RhCp(CO)2(g) + 23/6 O3(g) → Rh(s) + 2/3 CpH(g) + 5/3 CO2(g) + 2 CO(g) + 23/6 O2(g) + 1/2 H2O(g)", "electronic energy, and free energy at 200, 300 and 400 °C with each gas at 1 bar, in eV": {"rev-vdW-DF2": [-11.68, -14.31, -14.85, -15.38], "r²SCAN+rVV10": [-13.36, -15.99, -16.53, -17.06], "optB88-vdW": [-11.98, -14.61, -15.15, -15.68], "RPBE": [-12.18, -14.81, -15.35, -15.88]}, "agreement": "The functionals agree on the sign at 300 °C, where they differ by up to 1.68 eV, or 11% of its mean size.", "by_other_methods": {"about": "Enthalpy at 298 K, partly from measurement. The gases and the solid's free atoms are in each method, in Gaussians, with rev-vdW-DF2's vibrations. The atoms condense by their elements' measured enthalpies of sublimation (CRC Handbook, 2000), and a compound forms from its elements in rev-vdW-DF2. It has no spin–orbit coupling, whose lowering of a heavy atom would put deposition further downhill. No rate or simulation uses it. Against the tabulated enthalpies of 12 reductions of gaseous halides and oxides by H₂, the mean absolute error was 0.46 eV (20% of the mean size) in ωB97M-V, 0.55 (23%) in ωB97M(2) and 0.35 (15%) in CCSD(T). So ωB97M-V missed our pass mark (0.5 eV and 15%). On the 26 reactions by which the slabs' methods were checked, the mean absolute error was 0.72 eV (21% of the mean size) in ωB97M-V, 0.85 (25%) in ωB97M(2) and 0.32 (9.4%) in CCSD(T). On the 3 that burn ligands, the mean absolute error was 1.68 eV (2.7% of the mean size) in ωB97M-V, 1.68 (2.7%) in ωB97M(2) and 0.32 (2.1%) in CCSD(T) (on the 1 that gave a value). No scored case had Rh or Ir.", "enthalpy_at_25_°C_eV": {"CCSD(T)": -13.72, "ωB97M-V": -15.32, "ωB97M(2)": -14.46}}}, "doses": [{"dose": "RhCp(CO)2", "sum": "RhCp(CO)2(g) → Rh(s) + 2/3 CpH(g) + 1/3 CCHCHCHC* + 2 CO(g)", "steps": [{"step": "RhCp(CO)2(g) → RhCp(CO)2*", "rev-vdW-DF2": [-3.17, 0.0, 3.7, 3.7, 3.7], "r²SCAN+rVV10": [-3.64, 0.0, 3.7, 3.7, 3.7], "optB88-vdW": [-3.18, 0.0, 3.7, 3.7, 3.7], "RPBE": [-1.42, 0.0, 3.7, 3.7, 3.7]}, {"step": "RhCp(CO)2* → RhCp(CO)* + CO*", "rev-vdW-DF2": [-0.6, 0.05, 12.2, 12.3, 12.4], "r²SCAN+rVV10": [-0.75, 0.04, 12.3, 12.4, 12.5], "optB88-vdW": [-0.46, 0.05, 12.2, 12.3, 12.4], "RPBE": [-0.03, 0.03, 12.4, 12.5, 12.5], "bonds_at_the_saddle": "Rh–C 2.53 Å", "log10_prefactor": 12.8}, {"step": "RhCp(CO)* → Rh(Cp)* + CO*", "rev-vdW-DF2": [0.0, 0.23, 10.4, 11.0, 11.4], "r²SCAN+rVV10": [0.11, 0.31, 9.5, 10.3, 10.8], "optB88-vdW": [-0.04, 0.14, 11.4, 11.8, 12.1], "RPBE": [-0.66, 0.0, 13.0, 13.1, 13.1], "bonds_at_the_saddle": "Rh–C 2.68 Å", "log10_prefactor": 13.0}, {"step": "Rh(Cp)* → Rh* + (Cp)*", "note": "Its top is the highest of several saddles.", "rev-vdW-DF2": [0.07, 0.71, 4.7, 5.9, 6.7], "r²SCAN+rVV10": [0.01, 0.66, 5.2, 6.3, 7.1], "optB88-vdW": [0.13, 0.76, 4.1, 5.4, 6.3], "RPBE": [0.69, 1.3, -1.6, 0.7, 2.3], "bonds_at_the_saddle": "Rh–C 2.08 Å", "log10_prefactor": 12.1}, {"step": "(Cp)* → CHCHCHCHCH*", "times": "1/3", "rev-vdW-DF2": [0.36, 1.14, 1.6, 3.6, 5.0], "r²SCAN+rVV10": [0.31, 1.17, 1.3, 3.3, 4.8], "optB88-vdW": [0.44, 1.2, 0.9, 3.0, 4.5], "RPBE": [0.47, 1.23, 0.6, 2.8, 4.3], "bonds_at_the_saddle": "C–C 1.99 Å", "log10_prefactor": 13.6}, {"step": "CHCHCHCHCH* → CHCHCHCHC* + H*", "times": "1/3", "rev-vdW-DF2": [-0.25, 0.33, 10.6, 11.1, 11.4], "r²SCAN+rVV10": [-0.31, 0.31, 10.8, 11.2, 11.5], "optB88-vdW": [-0.2, 0.38, 10.0, 10.6, 11.0], "RPBE": [-0.22, 0.37, 10.2, 10.7, 11.1], "bonds_at_the_saddle": "C–H 1.57 Å", "log10_prefactor": 13.9}, {"step": "CHCHCHCHC* → CCHCHCHC* + H*", "times": "1/3", "rev-vdW-DF2": [-0.23, 0.39, 10.6, 11.1, 11.6], "r²SCAN+rVV10": [-0.3, 0.35, 11.0, 11.5, 11.9], "optB88-vdW": [-0.21, 0.42, 10.2, 10.8, 11.3], "RPBE": [-0.27, 0.37, 10.8, 11.3, 11.7], "bonds_at_the_saddle": "C–H 1.50 Å", "log10_prefactor": 14.5}, {"step": "(Cp)* + H* → CpH*", "times": "2/3", "rev-vdW-DF2": [0.63, 0.9, 3.4, 5.1, 6.3], "r²SCAN+rVV10": [0.73, 0.96, 2.8, 4.7, 5.9], "optB88-vdW": [0.55, 0.93, 3.2, 4.9, 6.2], "RPBE": [0.53, 0.89, 3.6, 5.3, 6.4], "bonds_at_the_saddle": "C–H 1.48 Å", "log10_prefactor": 13.1}, {"step": "CpH* → CpH(g)", "times": "2/3", "rev-vdW-DF2": [2.29, 2.29, -6.0, -1.8, 1.1], "r²SCAN+rVV10": [2.66, 2.66, -9.9, -5.1, -1.7], "optB88-vdW": [2.19, 2.19, -4.9, -1.0, 1.8], "RPBE": [0.8, 0.8, 9.9, 11.3, 12.2], "log10_prefactor": 18.3}, {"step": "CO* → CO(g)", "times": "2", "rev-vdW-DF2": [2.1, 2.1, -5.7, -1.9, 0.7], "r²SCAN+rVV10": [2.3, 2.3, -7.8, -3.7, -0.8], "optB88-vdW": [2.0, 2.0, -4.6, -1.0, 1.5], "RPBE": [1.58, 1.58, -0.2, 2.7, 4.6], "log10_prefactor": 16.6}, {"step": "Rh* → Rh(s)", "reaction_energy_eV": {"rev-vdW-DF2": -1.55, "r²SCAN+rVV10": -1.62, "optB88-vdW": -1.47, "RPBE": -1.36}}]}, {"dose": "O3", "sum": "1/3 CCHCHCHC* + 23/6 O3(g) → 5/3 CO2(g) + 23/6 O2(g) + 1/2 H2O(g)", "steps": [{"step": "O3(g) → O2* + O*", "times": "23/6", "note": "No minimum was found for O3*, whose pieces stand for it.", "rev-vdW-DF2": [-5.22, 0.0, 5.1, 5.0, 5.0], "r²SCAN+rVV10": [-5.83, 0.0, 5.1, 5.0, 5.0], "optB88-vdW": [-5.32, 0.0, 5.1, 5.0, 5.0], "RPBE": [-4.15, 0.0, 5.1, 5.0, 5.0]}, {"step": "CCHCHCHC* + O* → CCHCHCHCO*", "times": "1/3", "rev-vdW-DF2": [0.28, 1.66, -4.6, -1.5, 0.6], "r²SCAN+rVV10": [0.32, 1.81, -6.2, -2.8, -0.5], "optB88-vdW": [0.32, 1.68, -4.8, -1.7, 0.5], "RPBE": [0.29, 1.7, -5.0, -1.9, 0.4], "bonds_at_the_saddle": "C–O 1.89 Å", "log10_prefactor": 13.1}, {"step": "CCHCHCHCO* → CHCHCHC* + CO*", "times": "1/3", "rev-vdW-DF2": [-0.66, 0.7, 6.7, 8.0, 8.8], "r²SCAN+rVV10": [-0.68, 0.77, 6.0, 7.3, 8.3], "optB88-vdW": [-0.6, 0.71, 6.6, 7.9, 8.8], "RPBE": [-0.77, 0.53, 8.6, 9.5, 10.1], "bonds_at_the_saddle": "C–C 1.82 Å", "log10_prefactor": 14.1}, {"step": "CHCHCHC* → CCHCHC* + H*", "times": "1/3", "rev-vdW-DF2": [-0.25, 0.33, 10.8, 11.2, 11.5], "r²SCAN+rVV10": [-0.31, 0.3, 11.0, 11.4, 11.7], "optB88-vdW": [-0.21, 0.38, 10.2, 10.7, 11.1], "RPBE": [-0.23, 0.36, 10.4, 10.9, 11.3], "bonds_at_the_saddle": "C–H 1.57 Å", "log10_prefactor": 14.1}, {"step": "CCHCHC* + O* → CCHCHCO*", "times": "1/3", "rev-vdW-DF2": [0.0, 1.73, -4.7, -1.5, 0.8], "r²SCAN+rVV10": [0.07, 1.94, -6.9, -3.3, -0.8], "optB88-vdW": [-0.02, 1.65, -3.8, -0.8, 1.4], "RPBE": [-0.1, 1.61, -3.4, -0.4, 1.7], "bonds_at_the_saddle": "C–O 1.89 Å", "log10_prefactor": 13.8}, {"step": "CCHCHCO* → CHCHC* + CO*", "times": "1/3", "rev-vdW-DF2": [-0.43, 0.87, 4.9, 6.5, 7.6], "r²SCAN+rVV10": [-0.47, 0.92, 4.3, 6.0, 7.2], "optB88-vdW": [-0.42, 0.87, 4.9, 6.5, 7.6], "RPBE": [-0.56, 0.68, 6.9, 8.1, 9.0], "bonds_at_the_saddle": "C–C 1.80 Å", "log10_prefactor": 14.1}, {"step": "CHCHC* → CCHC* + H*", "times": "1/3", "rev-vdW-DF2": [0.23, 0.75, 6.4, 7.6, 8.4], "r²SCAN+rVV10": [0.19, 0.75, 6.4, 7.6, 8.4], "optB88-vdW": [0.32, 0.84, 5.5, 6.8, 7.8], "RPBE": [0.29, 0.81, 5.8, 7.1, 8.0], "bonds_at_the_saddle": "C–H 1.63 Å", "log10_prefactor": 14.2}, {"step": "CCHC* → CHC* + C*", "times": "1/3", "rev-vdW-DF2": [-0.02, 1.13, 2.1, 4.2, 5.6], "r²SCAN+rVV10": [-0.18, 1.13, 2.2, 4.2, 5.6], "optB88-vdW": [0.04, 1.13, 2.2, 4.2, 5.6], "RPBE": [0.07, 1.18, 1.6, 3.7, 5.2], "bonds_at_the_saddle": "C–C 2.15 Å", "log10_prefactor": 14.1}, {"step": "CHC* + O* → CHCO*", "times": "1/3", "rev-vdW-DF2": [-0.22, 1.61, -4.2, -1.2, 0.9], "r²SCAN+rVV10": [-0.03, 1.78, -6.0, -2.7, -0.3], "optB88-vdW": [-0.32, 1.57, -3.7, -0.8, 1.3], "RPBE": [-0.56, 1.57, -3.8, -0.9, 1.2], "bonds_at_the_saddle": "C–O 1.90 Å", "log10_prefactor": 13.0}, {"step": "CHCO* → CO* + CH*", "times": "1/3", "rev-vdW-DF2": [-1.19, 0.24, 11.0, 11.4, 11.7], "r²SCAN+rVV10": [-1.33, 0.2, 11.4, 11.8, 12.0], "optB88-vdW": [-1.13, 0.32, 10.1, 10.7, 11.0], "RPBE": [-1.11, 0.31, 10.2, 10.8, 11.1], "bonds_at_the_saddle": "C–C 1.59 Å", "log10_prefactor": 13.5}, {"step": "O2* → O2(g)", "times": "23/6", "rev-vdW-DF2": [1.7, 1.7, -1.0, 2.1, 4.2], "r²SCAN+rVV10": [1.71, 1.71, -1.1, 2.0, 4.1], "optB88-vdW": [1.73, 1.73, -1.3, 1.8, 3.9], "RPBE": [0.92, 0.92, 7.3, 8.9, 10.0], "log10_prefactor": 17.0}, {"step": "CH* + O* → HCO*", "times": "1/3", "rev-vdW-DF2": [0.4, 1.68, -4.6, -1.5, 0.7], "r²SCAN+rVV10": [0.52, 1.84, -6.3, -2.9, -0.4], "optB88-vdW": [0.36, 1.69, -4.6, -1.5, 0.7], "RPBE": [0.28, 1.66, -4.4, -1.3, 0.9], "bonds_at_the_saddle": "C–O 1.81 Å", "log10_prefactor": 13.3}, {"step": "HCO* → CO* + H*", "times": "1/3", "rev-vdW-DF2": [-1.08, 0.34, 10.3, 10.8, 11.2], "r²SCAN+rVV10": [-1.15, 0.31, 10.7, 11.2, 11.5], "optB88-vdW": [-1.01, 0.39, 9.8, 10.4, 10.9], "RPBE": [-1.15, 0.35, 10.2, 10.8, 11.2], "bonds_at_the_saddle": "C–H 1.19 Å", "log10_prefactor": 13.9}, {"step": "C* + O* → CO*", "times": "1/3", "rev-vdW-DF2": [-0.96, 1.84, -6.1, -2.7, -0.3], "r²SCAN+rVV10": [-0.79, 2.03, -8.2, -4.4, -1.8], "optB88-vdW": [-1.0, 1.84, -6.1, -2.7, -0.3], "RPBE": [-1.24, 1.8, -5.7, -2.4, 0.0], "bonds_at_the_saddle": "C–O 1.86 Å", "log10_prefactor": 13.5}, {"step": "CO* + O* → CO2*", "times": "5/3", "rev-vdW-DF2": [0.95, 1.43, -2.1, 0.6, 2.5], "r²SCAN+rVV10": [1.12, 1.54, -3.2, -0.3, 1.7], "optB88-vdW": [0.86, 1.39, -1.6, 1.0, 2.9], "RPBE": [0.38, 1.36, -1.2, 1.3, 3.1], "bonds_at_the_saddle": "O–C 1.78 Å", "log10_prefactor": 13.2}, {"step": "CO2* → CO2(g)", "times": "5/3", "rev-vdW-DF2": [0.17, 0.17, 12.3, 12.4, 12.5], "r²SCAN+rVV10": [0.27, 0.27, 11.3, 11.6, 11.8], "optB88-vdW": [0.23, 0.23, 11.7, 11.9, 12.1], "RPBE": [-0.11, 0.0, 13.0, 13.1, 13.1], "log10_prefactor": 14.0}, {"step": "H* + O* → OH*", "times": "1/2", "rev-vdW-DF2": [0.29, 1.29, 0.6, 2.9, 4.5], "r²SCAN+rVV10": [0.29, 1.4, -0.6, 1.9, 3.7], "optB88-vdW": [0.25, 1.3, 0.4, 2.8, 4.4], "RPBE": [0.3, 1.27, 0.8, 3.1, 4.7], "bonds_at_the_saddle": "O–H 1.36 Å", "log10_prefactor": 14.2}, {"step": "OH* + H* → H2O*", "times": "1/2", "rev-vdW-DF2": [0.03, 0.95, 4.0, 5.8, 7.0], "r²SCAN+rVV10": [0.17, 1.14, 2.0, 4.1, 5.5], "optB88-vdW": [-0.01, 0.94, 4.1, 5.8, 7.0], "RPBE": [-0.24, 0.77, 5.9, 7.3, 8.3], "bonds_at_the_saddle": "O–H 1.53 Å", "log10_prefactor": 14.1}, {"step": "H2O* → H2O(g)", "times": "1/2", "rev-vdW-DF2": [0.5, 0.5, 10.1, 10.8, 11.3], "r²SCAN+rVV10": [0.64, 0.64, 8.6, 9.6, 10.2], "optB88-vdW": [0.51, 0.51, 10.0, 10.7, 11.2], "RPBE": [0.08, 0.08, 13.0, 13.1, 13.1], "log10_prefactor": 15.2}]}]}, "competing_reactions": {"fastest_steps_of_each_reactant_and_ligand": {"RhCp(CO)2*": [{"step": "RhCp(CO)2* → RhCp(CO)* + CO*", "values": "as above"}, {"step": "RhCp(CO)2* → Rh(cyclo[CCHCHCHCH])(CO)2* + H*", "rev-vdW-DF2": [-0.88, 0.53, 8.7, 9.4, 9.8], "r²SCAN+rVV10": [-1.12, 0.44, 9.7, 10.2, 10.5], "optB88-vdW": [-0.66, 0.75, 6.4, 7.4, 8.2], "RPBE": [-0.12, 1.17, 2.0, 3.8, 5.1], "bonds_at_the_saddle": "C–H 1.58 Å", "log10_prefactor": 14.0}, {"step": "RhCp(CO)2* → Rh(CO)2* + (Cp)*", "note": "Its top is the highest of several saddles.", "rev-vdW-DF2": [-0.84, 0.44, 8.4, 9.1, 9.6], "r²SCAN+rVV10": [-1.05, 0.42, 8.6, 9.3, 9.8], "optB88-vdW": [-0.68, 0.44, 8.4, 9.2, 9.7], "RPBE": [-0.24, 0.63, 6.4, 7.5, 8.2], "bonds_at_the_saddle": "Rh–C 2.20 Å", "log10_prefactor": 13.0}, {"step": "RhCp(CO)2* → RhCp(CO)2(g)", "rev-vdW-DF2": [3.17, 3.17, -15.2, -9.4, -5.4], "r²SCAN+rVV10": [3.64, 3.64, -20.1, -13.5, -8.9], "optB88-vdW": [3.18, 3.18, -15.2, -9.4, -5.4], "RPBE": [1.42, 1.42, 3.6, 6.1, 7.8], "log10_prefactor": 18.5}], "H2*": [{"step": "H2* → 2 H*", "rev-vdW-DF2": [-0.57, 0.02, 13.0, 13.1, 13.1], "r²SCAN+rVV10": [-0.62, 0.01, 13.0, 13.1, 13.1], "optB88-vdW": [-0.53, 0.04, 13.0, 13.1, 13.1], "RPBE": [-0.53, 0.03, 13.0, 13.1, 13.1], "bonds_at_the_saddle": "H–H 1.17 Å", "log10_prefactor": 13.3}, {"step": "H2* → H2(g)", "rev-vdW-DF2": [0.47, 0.47, 9.4, 10.2, 10.7], "r²SCAN+rVV10": [0.65, 0.65, 7.4, 8.6, 9.3], "optB88-vdW": [0.39, 0.39, 10.3, 10.9, 11.3], "RPBE": [0.22, 0.22, 12.0, 12.3, 12.6], "log10_prefactor": 14.3}], "(Cp)*": [{"step": "(Cp)* → cyclo[CCHCHCHCH]* + H*", "rev-vdW-DF2": [0.69, 1.13, 2.8, 4.7, 6.0], "r²SCAN+rVV10": [0.66, 1.16, 2.6, 4.5, 5.9], "optB88-vdW": [0.74, 1.19, 2.3, 4.2, 5.6], "RPBE": [0.74, 1.19, 2.3, 4.2, 5.6], "bonds_at_the_saddle": "C–H 1.71 Å", "log10_prefactor": 14.7}, {"step": "(Cp)* → CHCHCHCHCH*", "values": "as above"}, {"step": "(Cp)* + O* → cyclo[CCHCHCHCH]* + OH*", "rev-vdW-DF2": [0.98, 1.73, -3.6, -0.7, 1.5], "r²SCAN+rVV10": [0.95, 1.82, -4.6, -1.4, 0.8], "optB88-vdW": [1.0, 1.76, -4.0, -0.9, 1.2], "RPBE": [1.04, 1.77, -4.0, -1.0, 1.2], "bonds_at_the_saddle": "C–H 1.57 Å, H–O 1.13 Å", "log10_prefactor": 14.6}], "CO*": [{"step": "CO* → CO(g)", "values": "as above"}, {"step": "CO* → C* + O*", "rev-vdW-DF2": [0.96, 2.8, -16.9, -11.8, -8.2], "r²SCAN+rVV10": [0.79, 2.83, -17.2, -12.1, -8.4], "optB88-vdW": [1.0, 2.84, -17.4, -12.2, -8.5], "RPBE": [1.24, 3.04, -19.5, -13.9, -10.0], "bonds_at_the_saddle": "C–O 1.86 Å", "log10_prefactor": 12.8}]}, "the_precursor_alone": {"about": "One dose and purge of the precursor on the clean face at 400 °C, in rev-vdW-DF2's simulation.", "gases_given_off_less_taken_up_per_nm2": {"CO(g)": 8.8, "RhCp(CO)2(g)": -4.4, "H2(g)": 3.8, "CpH(g)": 0.42, "C2H2(g)": 0.018}, "left_on_each_nm2": {"CCHCHCHC*": 3.7, "CCHCHC*": 0.29}, "one_of_its_routes": "RhCp(CO)2(g) → Rh(s) + CCHCHCHC* + 2 CO(g) + H2(g)", "steps": [{"step": "RhCp(CO)2(g) → RhCp(CO)2*", "values": "as above"}, {"step": "RhCp(CO)2* → RhCp(CO)* + CO*", "values": "as above"}, {"step": "RhCp(CO)* → Rh(Cp)* + CO*", "values": "as above"}, {"step": "Rh(Cp)* → Rh* + (Cp)*", "values": "as above"}, {"step": "(Cp)* → cyclo[CCHCHCHCH]* + H*", "values": "as above"}, {"step": "cyclo[CCHCHCHCH]* → CHCHCHCHC*", "rev-vdW-DF2": [-0.57, 0.85, 4.3, 5.8, 6.9], "r²SCAN+rVV10": [-0.67, 0.87, 4.1, 5.6, 6.7], "optB88-vdW": [-0.51, 0.9, 3.8, 5.4, 6.5], "RPBE": [-0.5, 0.89, 3.9, 5.4, 6.6], "bonds_at_the_saddle": "C–C 1.98 Å", "log10_prefactor": 13.3}, {"step": "CHCHCHCHC* → CCHCHCHC* + H*", "values": "as above"}, {"step": "CO* → CO(g)", "times": "2", "values": "as above"}, {"step": "2 H* → H2*, with no saddle by assumption", "note": "Many starts of H2* fell apart as they relaxed on the learned potential PET-MAD, so the simulation lets it split and rejoin with no saddle, beside any path that has one. DFT didn't test that.", "reaction_energy_eV": {"rev-vdW-DF2": 0.57, "r²SCAN+rVV10": 0.62, "optB88-vdW": 0.53, "RPBE": 0.53}}, {"step": "H2* → H2(g)", "values": "as above"}, {"step": "Rh* → Rh(s)", "values": "as above"}]}, "by_thermodynamics": {"about": "Each reactant's most favourable overall reaction by itself or with the film, whatever its rate, among the calculated solids and this network's gases, by rev-vdW-DF2's free energy at 300 °C.", "RhCp(CO)2": {"reaction": "RhCp(CO)2(g) → Rh(s) + 19/4 C(s) + CO2(g) + 5/4 CH4(g)", "electronic energy, and free energy at 200, 300 and 400 °C with each gas at 1 bar, in eV": {"rev-vdW-DF2": [-3.49, -3.92, -4.01, -4.08], "r²SCAN+rVV10": [-3.61, -4.04, -4.12, -4.2], "optB88-vdW": [-3.52, -3.95, -4.04, -4.11], "RPBE": [-2.49, -2.91, -3.0, -3.07]}, "agreement": "The functionals agree on the sign at 300 °C, where they differ by up to 1.12 eV, or 30% of its mean size."}, "O3": {"reaction": "3/2 Rh(s) + O3(g) → 3/2 RhO2(s)", "electronic energy, and free energy at 200, 300 and 400 °C with each gas at 1 bar, in eV": {"rev-vdW-DF2": [-5.55, -4.43, -4.21, -3.99], "r²SCAN+rVV10": [-6.35, -5.22, -5.01, -4.79], "optB88-vdW": [-5.94, -4.82, -4.6, -4.38], "RPBE": [-4.22, -3.1, -2.88, -2.67]}, "agreement": "The functionals agree on the sign at 300 °C, where they differ by up to 2.13 eV, or 51% of its mean size."}, "H2": "none"}, "decomposition_in_the_gas": {"method": "Single points in Gaussian bases in our DFT code, on PBE0-D3(BJ) structures, for the single steps that a search with the learned potential OrbMol-v2 found likeliest. Saddles have transition-state theory's rates, and bonds that break without one a ceiling, from rejoining at every collision. The rates are for 10 Pa of the vapour in 100 Pa of N2, and are forward ones alone, so less is lost where the products rejoin. Surfaces, chains and routes of several steps aren't counted, and can be far faster. Against 5 measured rates of silanes' and aluminium alkyls' eliminations at high pressure, the rates were off by a mean factor of 18.1 in ωB97M-V, 19.8 in PBE0-D3(BJ) and 86.0 in r²SCAN-D4. As free-energy barriers, in ωB97M-V, 8 differences between them of over 0.2 eV (0.68 on average) were 29% off, and 100% had the right sign. So ωB97M-V missed our pass mark (tenfold, with differences under 50% off and 85% right in sign). No transition metal's rate was checked, nor the slowing at low pressure. These rates aren't in the simulation.", "RhCp(CO)2": {"fastest_at_400_°C": "RhCp(CO)2 → RhCp(CO) + CO", "log10 of a ceiling on the calculated channels' forward rate per second at 200, 300 and 400 °C": {"ωB97M-V": [-5.1, -1.1, 1.8], "PBE0-D3(BJ)": [-8.3, -3.7, -0.5], "r²SCAN-D4": [-9.8, -5.0, -1.6], "ωB97M(2)": [-7.9, -3.4, -0.2], "CCSD(T)": [-7.0, -2.6, 0.5]}}, "O3": {"fastest_at_400_°C": "O3 → O2 + O", "log10 of a ceiling on the calculated channels' forward rate per second at 200, 300 and 400 °C": {"ωB97M-V": [0.5, 1.8, 2.7], "PBE0-D3(BJ)": [0.5, 1.8, 2.7], "r²SCAN-D4": [-1.4, 0.2, 1.4], "ωB97M(2)": [0.3, 1.6, 2.5], "CCSD(T)": [-1.6, 0.1, 1.3]}}, "H2": {"fastest_at_400_°C": "H2 → 2 H", "log10 of a ceiling on the calculated channels' forward rate per second at 200, 300 and 400 °C": {"ωB97M-V": [-39.8, -31.6, -25.8], "PBE0-D3(BJ)": [-38.0, -30.1, -24.5], "r²SCAN-D4": [-39.4, -31.3, -25.6], "ωB97M(2)": [-39.8, -31.6, -25.8], "CCSD(T)": [-40.2, -31.9, -26.1]}}}}, "simulated_growth": {"about": "Simulated every 25 °C. Growth is the metal's atoms a nm² in the last cycle, and counts from 0.15. It's unlimited, as in chemical vapour deposition, if it's over 30 or if a dose of the precursor by itself still deposits over a quarter as much after 200 to 1,900 s of it, on the shared steps, which lack any traps or routes that this cycle's add. That deposit may then still be changing, by tenfold or more. What one reactant deposits otherwise is named at about that share, and etching is a net loss of the metal. Such rates assume an endless supply of gas. Self-limited growth needn't be saturated, since the cycle may clear the residues that stop a reactant by itself. A window is where growth is self-limited, the metal's share of the deposit is within 9 at.% of the film's, the precursor doesn't go on depositing with its residues, and no foreign solid is named. One is named only if it's favoured at the end of every dose (in unlimited growth, of the precursor's), among the elements and the incomplete set of compounds, nearly all binary, that were calculated. The face also has to hold over one atom a nm² of each of its foreign elements, even if only in whole ligands, so a solid may be favoured within a window too. Of several, the one that gains most for each of its atoms is named, though another may be more stable. Wherever growth passed those tests as self-limited, up to five cycles were also run with the precursor's dose 100 times as long, and likewise with that of any co-reactant with Al or Zn. The precursor's part of a deposit is its metal, and that co-reactant's is all the rest. Unless that part was then under 4.5 atoms a nm², or under 7.5 times the usual growth, whole runs followed with the dose 10 and 100 times as long, and one that swings gives its mean. A rise from one length to the next is steep if each usual dose's length adds over 0.15 atoms a nm², and over a quarter of the usual growth. Growth doesn't count as self-limited where that part passes 45 atoms a nm² (80 for the precursor on a metal, with a co-reactant of Si or B, or with one of Al or Zn where the precursor alone deposits under 0.15) with or after a steep rise, even if it then levels off. Where the hundredfold dose gave under 45, but over 13.5 and over 22.5 times the usual growth, a dose 1,000 times as long was run too, which counts only if its own rise is steep. All those runs start from the clean face, which a longer dose can poison sooner, so a rise can be missed. The amounts are given up to 400 °C, and not for the further runs. All four functionals put every checked deposition from a halide, a carbonyl or RuO4 too far uphill, by about half of its enthalpy's mean size, so a lack of growth, or etching, may be false even where they agree.", "doubt": "Its outcome depends on steps whose tops weren't found. The precursor's carbon has no sink in the model's main runs, so any that stays shuts the face, and limits the growth by assumption. A lack of deposition by the precursor alone, or a window's upper end, is therefore no sign that it's stable. In the other limit, if its carbon can also become graphite with no barrier, which may be too easy, the precursor alone first goes on depositing at 400 °C in rev-vdW-DF2. Only bare C atoms and chains become graphite, so any other fragments can jam the face, and delay that by over 100 K.", "rev-vdW-DF2": {"outcomes": {"50 to 75 °C": "no growth of Rh", "100 to 650 °C": "self-limited growth"}, "°C": [100, 150, 200, 250, 300, 350, 400], "Rh in a cycle": [2.7, 4.2, 11, 9.9, 7.7, 5.7, 4.4], "Rh from the precursor alone, with no sink for its carbon": [0.02, 0, 0, 0, 0, 0, 0], "Rh from the precursor alone, if its residues can form solids, and its carbon graphite, with no barrier": [0.02, 0, 0, 0, 0, 0.008, 0.45], "earlier_cycles_that_did_grow_where_the_last_doesn't,_if_ten_or_more": {"50 °C": 11, "75 °C": 26}, "C left in broken ligands by its first dose": [4.9, 9.7, 20, 20, 20, 20, 20], "at_75_°C_where_the_cycles_give_no_growth": {"left_on_each_nm2": {"O*": 5.3, "CHCHC*": 3.8, "H*": 1.3, "CCHC*": 1.2}, "most_limiting_step": "CCHC* → CHC* + C*, in the dose and purge of O3. Its barrier on the bare face is 1.13 eV. Made ten times faster both ways, it raises the growth a few cycles later from 0.14 to 1.6, the most of 38 tried that pile up no residue. Over the last 20 of 200 more cycles the mean growth is 3.1 with that haste, and 0.14 without."}}, "r²SCAN+rVV10": {"outcomes": {"50 °C": "no growth of Rh, with solid Rh2O3 favoured", "75 °C": "no growth of Rh", "100 to 650 °C": "self-limited growth"}, "°C": [100, 150, 200, 250, 300, 350, 400], "Rh in a cycle": [1.6, 3.2, 4.3, 11, 10, 8.5, 6.4], "Rh from the precursor alone, with no sink for its carbon": [0, 0.028, 0, 0, 0, 0, 0], "Rh from the precursor alone, if its residues can form solids, and its carbon graphite, with no barrier": [0, 0.028, 0, 0, 0, 0, 0.37], "earlier_cycles_that_did_grow_where_the_last_doesn't,_if_ten_or_more": {"75 °C": 13}, "C left in broken ligands by its first dose": [4.1, 7.7, 10, 20, 20, 20, 20], "at_75_°C_where_the_cycles_give_no_growth": {"left_on_each_nm2": {"H*": 13, "O*": 7.8, "CHCHC*": 5.2, "CCHC*": 0.14}, "most_limiting_step": "None was confirmed. Making H2* → H2(g) ten times faster both ways raises the growth a few cycles later from 0.0018 to 0.0032, the most of 18 tried that pile up no residue, but that gain fades. Over the last 20 of 200 more cycles the mean growth is 0.00057 with that haste, and 0.0015 without. No other step was followed so long."}}, "optB88-vdW": {"outcomes": {"50 to 75 °C": "no growth of Rh", "100 to 650 °C": "self-limited growth"}, "°C": [100, 150, 200, 250, 300, 350, 400], "Rh in a cycle": [2.3, 7.8, 11, 9.0, 7.1, 5.6, 4.4], "Rh from the precursor alone, with no sink for its carbon": [0.024, 0, 0, 0, 0, 0, 0], "Rh from the precursor alone, if its residues can form solids, and its carbon graphite, with no barrier": [0.024, 0, 0, 0, 0, 0.0084, 0.31], "earlier_cycles_that_did_grow_where_the_last_doesn't,_if_ten_or_more": {"75 °C": 10}, "C left in broken ligands by its first dose": [1.4, 14, 20, 20, 20, 20, 20], "at_75_°C_where_the_cycles_give_no_growth": {"left_on_each_nm2": {"O*": 7.1, "CHCHC*": 4.3, "CCHC*": 0.85, "H*": 0.11}, "most_limiting_step": "CHCHC* → CHC* + CH*, in the dose and purge of O3. Its barrier on the bare face is 1.17 eV. Made ten times faster both ways, it raises the growth a few cycles later from 0.089 to 0.5, the most of 35 tried that pile up no residue. Over the last 20 of 200 more cycles the mean growth is 0.44 with that haste, and 0.088 without."}}, "RPBE": {"outcomes": {"50 to 100 °C": "no growth of Rh", "125 to 550 °C": "self-limited growth", "575 to 650 °C": "etching"}, "°C": [100, 150, 200, 250, 300, 350, 400], "Rh in a cycle": [0.11, 2.5, 2.9, 2.9, 2.7, 2.6, 2.7], "Rh from the precursor alone, with no sink for its carbon": [0.016, 0.0086, 0, 0, 0, 0, 0], "Rh from the precursor alone, if its residues can form solids, and its carbon graphite, with no barrier": [0.016, 0.0086, 0, 0, 0.029, 0.75, 3.8], "C left in broken ligands by its first dose": [1.0, 8.2, 11, 13, 13, 13, 13], "at_100_°C_where_the_cycles_give_no_growth": {"left_on_each_nm2": {"O*": 4.3, "RhO(Cp)*": 1.8, "CCHC*": 1.8}, "most_limiting_step": "RhO(Cp)* → RhO* + (Cp)*, in the dose and purge of H2. Its barrier on the bare face is 1.14 eV. Made ten times faster both ways, it raises the growth a few cycles later from 0.11 to 0.48, the most of 31 tried that pile up no residue. Over the last 20 of 200 more cycles the mean growth is 0.32 with that haste, and 0.11 without."}}, "rev-vdW-DF2, if every adsorbate crowds every other": {"50 to 100 °C": "no growth of Rh, with solid RhO2 favoured", "125 °C": "self-limited growth", "150 to 225 °C": "no growth of Rh, with solid RhO2 favoured", "250 to 275 °C": "no growth of Rh, with solid C favoured", "300 °C": "self-limited growth, with solid C favoured", "325 to 650 °C": "self-limited growth"}}, "one_simulated_cycle": {"about": "Cycle 3 of rev-vdW-DF2's simulation at 250 °C, on each nm². Only the largest amounts are given.", "doses": [{"dose": "RhCp(CO)2", "gases_given_off_less_taken_up": {"CO(g)": 20, "RhCp(CO)2(g)": -9.9, "CpH(g)": 5.9, "H2(g)": 1.0}, "left_after_its_purge": {"CCHCHCHC*": 3.9, "Rh(cyclo[CCHCHCHCH])*": 0.074}}, {"dose": "O3", "gases_given_off_less_taken_up": {"O2(g)": 25000000, "O3(g)": -17000000, "CO2(g)": 20, "H2O(g)": 5.0, "H2(g)": 1.1}, "left_after_its_purge": {"O*": 16}}, {"dose": "H2", "gases_given_off_less_taken_up": {"H2(g)": -16, "H2O(g)": 16}, "left_after_its_purge": {}}]}, "simulated_window_up_to_400_°C": {"rev-vdW-DF2": "100 to 400 °C", "r²SCAN+rVV10": "100 to 400 °C", "optB88-vdW": "100 to 400 °C", "RPBE": "125 to 400 °C", "agreement": "All have one, and share 125 to 400 °C.", "rev-vdW-DF2, if every adsorbate crowds every other": "125 and 325 to 400 °C", "rev-vdW-DF2, if the steps whose tops weren't found have no barrier": "75 to 400 °C", "what the precursor's own deposition leaves of each window if its carbon can also become graphite with no barrier": {"rev-vdW-DF2": "100 to 400 °C", "r²SCAN+rVV10": "100 to 400 °C", "optB88-vdW": "100 to 400 °C", "RPBE": "125 to 325 °C"}, "caveat": "Within rev-vdW-DF2's window, a long dose of the precursor by itself favours solid C. It might go on decomposing on that solid, which the model can't show, so a real window may end far lower.", "solids_within_a_cycle": "At 250 °C rev-vdW-DF2 favours solid C after RhCp(CO)2, by 0.95 eV an atom; and RhO2 after O3, by 1.24 eV an atom. The model keeps such atoms on top, for another dose to remove, so a real film may be less pure, or that solid."}}